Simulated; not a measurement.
{"formula": "SrPd3Rh4O12", "space_group": "Im-3", "property": "optical response and colour of a metal", "method": {"name": "r²SCAN", "program": "dft", "known_error": "In our tests on 21 metals, its reflectance near 633 nm missed the measured one by 4 percentage points in the median, but by 19 to 28 in copper, TiN and AuAl₂, and in an earlier test by 38 in VN."}, "notes": ["The spectrum is that of independent particles, without local fields or spin–orbit coupling. The free electrons' damping isn't calculated, but taken as 0.1 eV. The transitions between bands are smeared by 0.1 eV, and their lifetimes, which would smooth peaks and dips, are left out.", "A reflectance is a flat surface's at normal incidence, and the colour is that of its mirror reflection in daylight. They and ε are means over polarisations. The film is free-standing and has that mean ε, and the sunlight is AM1.5G. The sphere is far smaller than the wavelength, and a value for a range is a mean over photon energy.", "These are the figures of the magnetic order that is given, and can change much with that order. The plasma energy and colour can be far off if the moments are false.", "The lowest plasmon is taken as the first energy at which ε₁ rises through zero with an ε₂ under 2, or under 5 if that zero is sharp.", "The remaining notes are on the crystal's structure and ground state.", "Without a U, r²SCAN can turn an insulating oxide or halide with moments into a metal.", "r²SCAN can give a metal moments that are too large, or that the real one lacks, and can choose the wrong order."], "values": {"unscreened_plasma_energy_of_free_electrons_eV": 1.57, "lowest_plasmon_eV": null, "interband_onset_eV": null, "reflectance_percent": {"450 nm": 41, "550 nm": 33, "633 nm": 32, "650 nm": 32}, "permittivity_at_633_nm": {"ε1": 8.4, "ε2": 7.1}, "interband_ε2": {"0.5 eV": 25, "0.75 eV": 9.8, "1 eV": 4.6, "1.25 eV": 2.7, "1.5 eV": 4.8, "2 eV": 7.0, "3 eV": 9.2, "5 eV": 7.0}, "colour_CIELAB": {"L*": 65, "a*": -2, "b*": -8, "C*": 8}, "sunlight_absorbed_by_an_opaque_piece_percent": 65, "daylight_through_a_10_nm_film_percent": 44, "absorption_of_a_small_sphere_in_water_um2_per_um3": {"400 to 700 nm": 12, "700 to 1350 nm": 6.9}, "mean_interband_ε2_from_800_to_2500_nm": 7.4}, "structure": {"cell": {"a": 7.553}, "sites": [["Sr", "2a", 0, 0, 0], ["Pd", "6b", 0, 0.5, 0.5], ["Rh", "8c", 0.25, 0.25, 0.25], ["O", "24g", 0, 0.1776, 0.3059]], "relaxed_in": "r²SCAN", "starting_structure": "a calculated one from the Alexandria database"}, "ground_state": {"method": "r²SCAN", "program": "dft", "energy_above_hull_meV_per_atom": 50, "magnetic_order": "ferromagnetic"}, "notes_on_the_results": {"notes": ["The mean ε₁ first rises through zero at 1.03 eV, but with an ε₂ of 4.3 that is too damped to count as a plasmon. With such a loss a zero counts only if its width is under a fifth of its energy, and this one's width is 0.29 eV, which depends on the assumed damping. The mean ε has no plasmon up to 24 eV.", "Up to 8 eV, the mean ε₂ of the transitions between bands has local peaks of 14 at 2.6 eV and 8.2 at 5.2 eV. It is already over 1 at 0.3 eV, the lowest energy that is looked at, so no onset is given.", "Between 0.5 and 5 eV, a small sphere of it in water absorbs with its most prominent peak at 1.00 eV, where its cross-section for each volume is 17 μm² per μm³ and ε is −0.87 + 4.9i. By 5 eV that cross-section has risen further, to 37. The sphere's plasmon needs ε₁ near −3.5 and a small ε₂."]}, "run_times": {"this_property": ["r²SCAN single point with independent-particle optics (20 atoms, 8×8×8 k-mesh, 216 bands, k·p interpolation between the k-points, spin-polarised): 2.2 min on 16 vCPUs (Intel Xeon)."]}}